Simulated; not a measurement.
{"formula": "BiPS4", "space_group": "P2_1/c", "property": "spin–orbit splittings at the band edges", "method": {"name": "r²SCAN with spin–orbit coupling", "program": "dft", "known_error": "In our tests on 11 semiconductors with no atom heavier than tellurium, r²SCAN's split-off energies were typically 5% under the measured ones (in Carrier and Wei, arXiv:cond-mat/0403409), while its gaps are usually too narrow, and its spin splittings have had only one test against measurement (Sakano et al., arXiv:1205.3005)."}, "notes": ["The bands, and so the gap, were made self-consistent with spin–orbit coupling, with no atom moved.", "The crystal has an inversion, which with time reversal keeps every level twofold, so no band's spins are split.", "Coordinates of k are in the reciprocal axes of the conventional cell.", "The remaining notes are on the crystal's structure and ground state.", "Without spin–orbit coupling, the gap in r²SCAN+rVV10 of a compound of Pb, Bi or Po can be far wider than the real one, as it is in PbTe and Bi₂Te₃.", "With spin–orbit coupling a gap in r²SCAN+rVV10 is usually too narrow, so it needn't be nearer the real one than the gap without."], "structure": {"cell": {"a": 8.326, "b": 6.604, "c": 12.857, "beta": 122.56}, "sites": [["Bi", "4e", 0.0737, 0.1712, 0.1687], ["P", "4e", 0.2091, 0.2298, 0.4642], ["S", "4e", 0.0749, 0.7431, 0.5904], ["S", "4e", 0.2475, 0.5354, 0.8965], ["S", "4e", 0.2637, 0.0502, 0.8746], ["S", "4e", 0.3805, 0.2534, 0.1498]], "relaxed_in": "r²SCAN+rVV10", "starting_structure": "a guess, made by putting other elements into another crystal's structure, and relaxing or resizing it with learned potentials"}, "values": {"r²SCAN_gap_without_the_coupling_eV": 2.25, "r²SCAN_gap_with_the_coupling_eV": 1.86, "valence_top_at": "near k = (0.38, 0, −0.08)", "conduction_bottom_at": "near k = (0.08, 0, 0.08)", "valence_spin_splitting_meV": 0, "valence_spin_splitting_coefficient_α_eV_Å": 0, "conduction_spin_splitting_meV": 0, "conduction_spin_splitting_coefficient_α_eV_Å": 0}, "ground_state": {"method": "r²SCAN+rVV10", "program": "dft", "energy_above_hull_meV_per_atom": 0, "magnetic_order": "none"}, "notes_on_the_results": {"notes": ["Without the coupling, neither edge is a threefold level that lies clear of the other bands, so no split-off energy is given."]}, "run_times": {"this_property": ["r²SCAN single point (24 atoms, 18 k-points): 16 s on 4 vCPUs (AMD EPYC).", "r²SCAN single point (24 atoms, 72 k-points): 13 s on 16 vCPUs (AMD EPYC).", "r²SCAN single point with band energies, 3 runs (24 atoms, 18 k-points): from 18 s (bands at 56 k-points) to 18 s (bands at 55 k-points) on 16 vCPUs (AMD EPYC), summing to 54 s.", "r²SCAN single point with band energies (24 atoms, 18 k-points, bands at 6 k-points): 20 s on 4 vCPUs (AMD EPYC).", "r²SCAN+SOC single point with band energies (24 atoms, 18 k-points, with a search for the band edges over many further k-points): 31 s on 16 vCPUs (AMD EPYC).", "Together these used 29 vCPU-minutes."]}}